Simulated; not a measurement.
{"formula": "CaCd2", "space_group": "Imma", "property": "phonon spectrum", "method": {"name": "harmonic phonons by finite displacements in r²SCAN", "program": "The DFT code for the forces and phonopy 4.13 for the interpolation, with our own scripts for the force constants and sums", "known_error": "In our tests on crystals that r²SCAN makes metals without moments, the entropy at 298 K was typically 2% from the measured one and at worst 13% too low (13 crystals), the highest optical frequency at Γ, without any longitudinal shift, typically 4% and at worst 14% (14), and the zone's boundary wasn't tested."}, "notes": ["The force constants are from frozen waves at 12 distinct wavevectors, on a superlattice that is at least 15 Å across.", "The electrons are smeared by 0.15 eV, which weakens any anomaly that comes from the Fermi surface.", "The sums over the modes are given whether or not the crystal survives to each temperature, and leave out anharmonicity, thermal expansion and the electrons' part.", "The k-points can move a metal's low modes far: in our tests a denser mesh raised one by half in one metal, and made a large imaginary one real in another.", "An instability that the Fermi surface causes between the calculated wavevectors could be missed, as could a weak one to a uniform strain.", "The Debye temperature is that of a Debye spectrum with the same mean frequency, and can lie far from the usual one, which rests on the sound waves.", "The dispersion's lines are in the reciprocal axes of the conventional cell, and run from Γ up to the wave that doubles the primitive cell. A point with * is interpolated, which is least sure for the lowest branches, and can make a real mode imaginary.", "Wavevectors q are in the reciprocal axes of the conventional cell."], "structure": {"cell": {"a": 4.934, "b": 7.565, "c": 8.39}, "sites": [["Ca", "4e", 0, 0.25, 0.0404], ["Cd", "8h", 0, 0.0473, 0.6649]], "relaxed_in": "r²SCAN", "starting_structure": "a calculated one from the Materials Project"}, "values": {"has_imaginary_modes": false, "highest_frequency_cm-1": 177, "optical_frequencies_at_gamma_cm-1": [57, 59, 64, 74, 90, 107, 123, 132, 133, 134, 134, 139, 142, 143, 174], "frequencies_at_zone_boundary_cm-1": {"q = (0, 0, 1)": [36, 51, 52, 55, 64, 73, 82, 92, 108, 115, 121, 130, 132, 132, 135, 137, 162, 164], "q = (0, 1/2, 1/2)": [39, 43, 50, 51, 63, 74, 76, 79, 114, 116, 120, 128, 136, 139, 144, 151, 151, 154], "q = (1/2, 0, 1/2)": [39, 54, 54, 60, 64, 76, 88, 91, 102, 112, 112, 123, 130, 131, 136, 139, 158, 175], "q = (1/2, 1/2, 0)": [48, 48, 60, 60, 71, 71, 90, 90, 104, 104, 121, 121, 134, 134, 143, 143, 159, 159]}, "dispersion_cm-1": {"(ζ, 0, 0)": {"ζ = 0": [0, 0, 0, 57, 59, 64, 74, 90, 107, 123, 132, 133, 134, 134, 139, 142, 143, 174], "ζ = 1/4*": [26, 33, 57, 61, 63, 65, 71, 99, 106, 112, 114, 130, 130, 134, 138, 148, 148, 177], "ζ = 1/2": [43, 56, 57, 63, 63, 69, 88, 91, 97, 117, 117, 125, 128, 129, 129, 149, 152, 176], "ζ = 3/4*": [41, 54, 60, 64, 67, 73, 73, 89, 89, 122, 124, 127, 132, 132, 139, 145, 150, 169], "ζ = 1": [36, 51, 52, 55, 64, 73, 82, 92, 108, 115, 121, 130, 132, 132, 135, 137, 162, 164]}, "(0, ζ, 0)": {"ζ = 0": [0, 0, 0, 57, 59, 64, 74, 90, 107, 123, 132, 133, 134, 134, 139, 142, 143, 174], "ζ = 1/4*": [17, 18, 33, 58, 59, 62, 76, 90, 107, 120, 132, 132, 134, 137, 138, 141, 148, 168], "ζ = 1/2": [32, 34, 49, 52, 57, 73, 78, 90, 109, 114, 129, 132, 133, 138, 138, 149, 153, 155], "ζ = 3/4*": [36, 46, 52, 56, 57, 76, 81, 92, 109, 111, 126, 132, 132, 136, 136, 137, 159, 161], "ζ = 1": [36, 51, 52, 55, 64, 73, 82, 92, 108, 115, 121, 130, 132, 132, 135, 137, 162, 164]}, "(0, 0, ζ)": {"ζ = 0": [0, 0, 0, 57, 59, 64, 74, 90, 107, 123, 132, 133, 134, 134, 139, 142, 143, 174], "ζ = 1/4*": [15, 20, 34, 58, 60, 63, 74, 82, 112, 119, 123, 132, 134, 138, 139, 144, 147, 173], "ζ = 1/2": [29, 38, 55, 60, 62, 71, 71, 74, 113, 115, 118, 130, 133, 134, 138, 146, 154, 170], "ζ = 3/4*": [37, 50, 52, 53, 65, 73, 76, 89, 109, 112, 120, 128, 132, 132, 137, 143, 161, 165], "ζ = 1": [36, 51, 52, 55, 64, 73, 82, 92, 108, 115, 121, 130, 132, 132, 135, 137, 162, 164]}}, "density_of_states": {"bin_width_cm-1": 10, "percent_of_modes": [0, 0, 1, 4, 5, 10, 8, 9, 5, 4, 4, 9, 8, 14, 9, 5, 3, 2]}, "mean_frequency_cm-1": 102, "mean_frequency_by_element_cm-1": {"Ca": 132, "Cd": 87}, "debye_temperature_of_the_mean_frequency_K": 196, "widest_gap_cm-1": 0, "zero_point_energy_meV_per_atom": 19.0, "vibrational_free_energy_meV_per_atom": {"50 K": 18, "100 K": 10, "200 K": -19, "298 K": -61, "600 K": -232, "1000 K": -520}, "vibrational_entropy_J_per_K_mol_atoms": {"50 K": 8.1, "100 K": 20.0, "200 K": 35.6, "298 K": 45.2, "600 K": 62.4, "1000 K": 75.1}, "isochoric_heat_capacity_J_per_K_mol_atoms": {"50 K": 13.1, "100 K": 20.6, "200 K": 23.7, "298 K": 24.4, "600 K": 24.8, "1000 K": 24.9}, "isochoric_specific_heat_at_298_K_J_per_g_K": 0.276, "mean_on_site_force_constant_N_per_m": {"Ca": 43, "Cd": 59}, "rms_displacement_along_one_axis_at_298_K_Å": {"Ca": 0.124, "Cd": 0.126}, "rms_displacement_along_one_axis_at_0_K_Å": {"Ca": 0.059, "Cd": 0.046}, "rms_displacement_by_axis_at_298_K_Å": {"Ca": {"a": 0.127, "b": 0.117, "c": 0.128}, "Cd": {"a": 0.111, "b": 0.149, "c": 0.117}}}, "ground_state": {"method": "r²SCAN", "program": "dft", "energy_above_hull_meV_per_atom": 0, "magnetic_order": "none"}, "notes_on_the_results": {"notes": ["The zone's boundary is listed only where a wave doubles the cell. The softest mode there has 99% of its kinetic energy on Cd. Cd moves furthest.", "The spectrum has no gap wider than 6 cm⁻¹."]}, "run_times": {"this_property": ["r²SCAN single point, 58 runs: from 18 s (6 atoms, 768 k-points) to 3.5 min (24 atoms, 192 k-points) on 16 vCPUs, summing to 1.7 h.", "phonopy, phonon spectrum and thermal properties from given force constants (6 atoms): 2 s on 4 vCPUs (AMD EPYC).", "phonopy, phonon density of states from given force constants (6 atoms): 2 s on 4 vCPUs (AMD EPYC).", "phonopy, phonon dispersion from given force constants (6 atoms): 2 s on 4 vCPUs (AMD EPYC).", "Together these used 27 vCPU-hours."]}}